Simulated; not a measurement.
{"series": "desorption of a radical, as the reaction changes (crystal: In₀.₅Ga₀.₅P; face: (001)-2×2; cover of the other sites: H; other atom's group: H; at a surface P atom)", "what_changes": "the reaction", "about": "These values are gathered from the members' own records, and the series may have further members that aren't given here. A pair of members is compared in the methods that have both. The methods disagree on it if two put it in opposite orders, each by more than any stated margin, and it's otherwise too close to tell if one is within that margin. Signs are counted likewise. A percentage is null where the mean size is within the margin. Agreement between methods doesn't show that they're right.", "quantities": [{"quantity": "the desorption energy, in eV", "methods_and_checks": ["Plane-wave PAW DFT on slabs in the DFT code, with no zero-point terms. A learned potential proposed the structures, r²SCAN+rVV10 converged them, and any other method is a single point on those. Too few measurements were found to check this sort of step. Against the measured barrier to methyl's desorption from GaAs(001), whose face and coverage needn't be ours, r²SCAN+rVV10 was 0.37 eV too low (19% of its size). On the same structures the error was 0.26 eV (13%) in HSE06-D3(BJ), 0.36 eV (18%) in rev-vdW-DF2, 0.74 eV (38%) in RPBE. RPBE has no dispersion term, so can put a state that dispersion binds, as it does a large adsorbed molecule, far too high. The methods' agreement is therefore also counted without it."], "members": [{"member": "CH₃* → CH₃(g)", "r²SCAN+rVV10": 3.0, "HSE06-D3(BJ)": 3.27, "rev-vdW-DF2": 3.12, "RPBE": 2.73}, {"member": "H* → H(g)", "r²SCAN+rVV10": 3.32, "HSE06-D3(BJ)": 3.38, "rev-vdW-DF2": 3.37, "RPBE": 3.18}], "agreement": {"margin": 0.03, "all methods but RPBE": {"on_each_member's_sign": {"agree": 2, "disagree": 0}, "on_each_pair's_order": {"agree": 1, "disagree": 0}}, "all methods": {"on_each_member's_sign": {"agree": 2, "disagree": 0}, "on_each_pair's_order": {"agree": 1, "disagree": 0}}, "HSE06-D3(BJ) against r²SCAN+rVV10": {"on_each_member's_sign": {"agree": 2, "disagree": 0}, "on_each_pair's_order": {"agree": 1, "disagree": 0}, "mean_difference": 0.165, "mean_absolute_difference_as_percent_of_the_mean_size": 5.2, "mean_absolute_difference_in_changes_between_members_as_percent_of_their_mean_size": 65.6}, "rev-vdW-DF2 against r²SCAN+rVV10": {"on_each_member's_sign": {"agree": 2, "disagree": 0}, "on_each_pair's_order": {"agree": 1, "disagree": 0}, "mean_difference": 0.085, "mean_absolute_difference_as_percent_of_the_mean_size": 2.7, "mean_absolute_difference_in_changes_between_members_as_percent_of_their_mean_size": 21.9}, "RPBE against r²SCAN+rVV10": {"on_each_member's_sign": {"agree": 2, "disagree": 0}, "on_each_pair's_order": {"agree": 1, "disagree": 0}, "mean_difference": -0.205, "mean_absolute_difference_as_percent_of_the_mean_size": 6.5, "mean_absolute_difference_in_changes_between_members_as_percent_of_their_mean_size": 40.6}}}]}